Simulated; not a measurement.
{"material": "amorphous In₅₂Sn₄₈ oxide", "nominal_atomic_percent": {"In": 18.98, "O": 63.5, "Sn": 17.52}, "how_its_cells_were_made": "The learned potential PET-MAD-S 1.6 cooled 6 melts of about 100 atoms (starting temperature 3300 to 3900 K) at 74 to 87 K/ps, with its pressure corrected to DFT's, to 45% of their starting temperature, and then to 300 K in a few ps. VASP, in r²SCAN+rVV10 without spin, then relaxed each glass's atoms and volume at 0 K. Springs kept the hot anions from pairing. So fast a quench leaves more disorder than a real glass has, and the composition may really crystallise or unmix.", "cell": "Number 6 of 6. One cell's values scatter about the glass's.", "atoms_in_the_cell": {"In": 20, "O": 66, "Sn": 18}, "structure": {"method": "A learned potential's quench, last relaxed in r²SCAN+rVV10 by our DFT code.", "cubic_cell_side_angstrom": 11.093, "positions_angstrom": {"In": [[6.27, 1.8, 2.86], [3.04, 1.28, 9.66], [9.74, 1.69, 7.2], [2.86, 10.43, 6.93], [9.83, 5.23, 6.44], [10.59, 6.65, 2.31], [4.06, 6.31, 0.03], [7.91, 8.43, 3.5], [7.24, 6.35, 8.61], [6.01, 1.19, 8.25], [3.61, 2.4, 5.48], [2.78, 9.61, 0.46], [5.49, 9.14, 8.72], [0.85, 4.09, 3.91], [6.28, 3.57, 10.93], [0.99, 1.1, 1.61], [4.67, 4.17, 8.15], [4.04, 10.77, 3.3], [2.18, 7.39, 8.76], [9.33, 3.62, 1.24]], "O": [[6.58, 10.38, 7.44], [2.96, 4.04, 4.25], [1.38, 9.45, 5.51], [0.63, 4.61, 5.92], [1.17, 6.28, 3.49], [9.8, 10.03, 7.87], [4.98, 2.64, 9.55], [10.31, 3.66, 7.87], [7.98, 1.64, 8.24], [10.92, 5.24, 0.53], [5.22, 3.02, 1.48], [10.48, 1.09, 9.11], [5.5, 2.41, 6.55], [10.91, 2.45, 0.5], [3.63, 7.51, 4.82], [7.98, 9.58, 1.72], [0.05, 2.16, 4.07], [10.63, 7.24, 5.68], [9.21, 6.8, 7.87], [0.23, 8.17, 9.05], [6.49, 3.7, 4.03], [4.41, 10.77, 5.42], [1.83, 10.55, 8.9], [8.62, 5.87, 10.26], [0.7, 10.17, 0.47], [6.81, 0.17, 10.25], [8.44, 6.82, 2.24], [8.66, 2.76, 5.67], [5.95, 5.63, 10.46], [2.79, 0.71, 0.51], [10.18, 8.57, 3.17], [0.92, 5.52, 9.19], [4.17, 0.32, 8.27], [10.05, 0.3, 5.57], [5.89, 9.2, 3.86], [1.97, 0.07, 3.13], [8.32, 2.21, 2.48], [8.16, 2.75, 10.83], [10.35, 0.18, 2.72], [8.08, 5.41, 5.44], [5.04, 5.06, 6.21], [4.65, 9.59, 10.55], [8.09, 8.98, 5.5], [3.48, 8.93, 2.36], [10.29, 7.81, 0.53], [3.93, 6.06, 8.71], [5.56, 0.05, 1.86], [5.81, 7.83, 1.3], [2.19, 6.61, 6.77], [6.07, 7.56, 7.39], [4.26, 1.82, 3.58], [9.81, 4.7, 3.11], [1.96, 1.06, 6.01], [1.73, 3.26, 2.02], [4.18, 5.85, 2.16], [6.9, 4.39, 8.01], [6.45, 6.7, 3.86], [2.54, 7.65, 10.8], [2.95, 3.36, 7.25], [1.67, 2.88, 9.48], [7.43, 4.74, 1.4], [9.42, 10.4, 10.73], [7.08, 8.19, 10.12], [3.65, 8.61, 7.68], [3.14, 4.44, 0.24], [7.3, 0.57, 4.41]], "Sn": [[6.84, 3.85, 6.02], [1.25, 3.89, 0.07], [9.55, 8.5, 6.76], [9.16, 1.46, 4.1], [8.63, 1.02, 10.02], [10.44, 6.61, 10.01], [1.19, 4.0, 7.8], [4.77, 7.53, 3.12], [3.68, 3.85, 2.38], [0.75, 0.19, 4.66], [7.69, 5.19, 3.4], [6.33, 9.85, 0.55], [4.3, 6.84, 6.66], [1.5, 7.45, 5.08], [6.39, 10.25, 5.5], [10.01, 9.66, 1.47], [11.06, 10.22, 9.47], [7.33, 6.71, 0.52]]}}, "density": {"method": "The volume that VASP's r²SCAN+rVV10 gave after the learned potential's quench.", "known_error": "It was 4% from the measured density (root mean square) in 45 oxide glasses and dense films.", "g_per_cm3": 6.68}, "thermal_conductivity": {"method": "Calculated by the harmonic theory of Allen and Feldman, in r²SCAN+rVV10 without spin, by our plane-wave PAW DFT code. That relaxed the cell's atoms again at its volume, to 0.003 eV/Å, and found its force constants by perturbation theory, at 500 eV and Γ. They were interpolated to 4×4×4 wavevectors, with the long-ranged forces of the Born charges. A mode's diffusivity sums its couplings to the others by the heat flux, and we gave that sum's delta function a Gaussian's standard deviation of 0.99 meV, which is four spacings of the lower half of the modes. The modes have Bose–Einstein statistics, and the structure is frozen at every temperature. Anharmonicity, the long free paths of sound waves, any electrons' heat and a film's interfaces are left out.", "known_error": "It usually reads low, and it failed its check on films. For about 55 bulk oxide glasses at room temperature, it gave a median 0.8 of the measured value, and 0.65 to 1.1 for eight in ten. About a quarter of those were measured as diffusivities, which we multiplied by our own heat capacities. For 19 oxide and nitride films the median was 0.8 too, but that range was 0.5 to 1.6, and it predicted the changes between one laboratory's films no better than assuming none. In–Zn and In–Ga–Zn oxides read 0.45 to 0.75, and no oxide of Hf or Zr could be checked. Other temperatures are nearly unchecked, and the cold values can be much lower still, as Si₃N₄'s was at 100 K.", "at_300_k_w_per_m_k": 0.768, "along_x_y_and_z_at_300_k_w_per_m_k": [0.809, 0.733, 0.761], "by_temperature_w_per_m_k": {"100 K": 0.431, "150 K": 0.564, "200 K": 0.657, "250 K": 0.722, "300 K": 0.768, "400 K": 0.823, "500 K": 0.854, "600 K": 0.871}}, "dielectric_response": {"method": "Perturbation theory in r²SCAN+rVV10 by our DFT code, on a shifted 2×2×2 mesh, with the ions' part from the harmonic modes at Γ. One soft mode can dominate that part in a cell.", "known_error": "These weren't themselves checked against measurements. In 356 oxide cells both constants were a median 2% above those of a method in VASP, whose static constant erred by about 25% against measured oxides. That one was 1.6 to 1.8 times too high for five of nine films with much La or Zr, and only 0.4 to 0.6 of the four highest measured constants, those of Nb₂O₅, SrTa₂O₆, LaLuO₃ and a bismuth borate.", "electronic_dielectric_constant": 4.37, "static_dielectric_constant": 17.7, "mean_born_charges_e": {"In": 3.31, "O": -2.1, "Sn": 4.03}}, "run_times": ["r²SCAN+rVV10 relaxation, perturbation theory with a field and Allen–Feldman sums in our DFT code (104 atoms): 728 s on 16 vCPUs (AMD EPYC)."]}